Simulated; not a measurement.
{"formula": "C8H7N3O3S", "space_group": "P-1", "property": "band gap", "method": {"name": "HSE06, without phonons or spin–orbit coupling, but for the values that name the coupling", "program": "dft", "known_error": ""}, "notes": ["HSE06's band edges were sought on its k-mesh, at points where the ground state's bands lie at or near their edges, and where its own levels pointed to a narrower gap. So a place that symmetry doesn't fix is usually taken from those bands, and is only rough.", "Coordinates of k are in the reciprocal axes of the conventional cell."], "values": {"band_gap_eV": 3.01, "gap_type": "indirect", "valence_top_at": "zone-boundary point k = (−0.5, 0.5, 0.5)", "conduction_bottom_at": "Γ", "least_direct_gap_eV": 3.43, "least_direct_gap_at": "near k = (0.17, 0.04, −0.56)", "band_gap_with_spin_orbit_eV": 3.01}, "structure": {"cell": {"a": 3.811, "b": 9.999, "c": 11.886, "alpha": 104.99, "beta": 96, "gamma": 94.61}, "sites": [["C", "2i", -0.0053, 0.2421, 0.3621], ["C", "2i", -0.0037, 0.1242, 0.4162], ["C", "2i", 0.1108, 0.6323, 0.2255], ["C", "2i", 0.1258, 0.4583, 0.8576], ["C", "2i", 0.119, 0.4409, 0.339], ["C", "2i", 0.2756, 0.9226, 0.0943], ["C", "2i", 0.2559, 0.7706, 0.2143], ["C", "2i", 0.2696, 0.5946, 0.8517], ["H", "2i", 0.111, 0.0372, 0.3621], ["H", "2i", 0.1884, 0.9107, 0.002], ["H", "2i", 0.1509, 0.1572, 0.503], ["H", "2i", 0.2258, 0.4271, 0.935], ["H", "2i", 0.184, 1.0141, 0.1506], ["H", "2i", 0.273, 0.9149, 0.5763], ["H", "2i", 0.5629, 0.9291, 0.1111], ["O", "2i", 0.1192, 0.7973, 0.1171], ["O", "2i", 0.4826, 0.8459, 0.2882], ["O", "2i", 0.5067, 0.6692, 0.9219], ["N", "2i", 0.115, 0.6369, 0.7552], ["N", "2i", 0.1955, 0.7654, 0.7399], ["N", "2i", 0.1912, 0.3675, 0.4139], ["S", "2i", 0.2966, 0.6096, 0.357]], "relaxed_in": "r²SCAN+rVV10", "starting_structure": "a measured one from the Crystallography Open Database"}, "ground_state": {"method": "r²SCAN+rVV10", "program": "dft", "energy_above_hull_meV_per_atom": 276, "band_gap_eV": 2.3, "magnetic_order": "none"}, "notes_on_the_results": {"notes": ["Spin–orbit coupling doesn't change the gap in r²SCAN on this structure, and so is taken not to change HSE06's.", "The remaining notes are on the crystal's structure and ground state.", "Its volume ends 8% smaller than in the measured structure from which it began. The calculation leaves out thermal and zero-point expansion."]}, "run_times": {"this_property": ["HSE06 single point with band energies (44 atoms, 24 k-points, bands at 5 k-points): 19 s on 32 vCPUs (AMD EPYC).", "r²SCAN single point, 2 runs (44 atoms): 8 s (24 k-points) and 13 s (108 k-points) on 16 vCPUs.", "r²SCAN single point with band energies, 3 runs (44 atoms, 24 k-points): from 7 s (bands at 15 k-points) to 19 s (bands at 122 k-points) on 16 vCPUs (AMD EPYC), summing to 42 s.", "r²SCAN+SOC single point with band energies (44 atoms, 24 k-points, with a search for the band edges over many further k-points): 18 s on 16 vCPUs (AMD EPYC).", "Together these used 32 vCPU-minutes.", "Of these, the runs added for a study of the band edges with spin–orbit coupling (methods run: r²SCAN, r²SCAN+SOC) used 22 vCPU-minutes.", "A calculation may also rest on runs that weren't added for it."]}}